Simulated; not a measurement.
{"formula": "CrRu3", "space_group": "Imm2", "property": "band gap", "method": {"name": "HSE06, without phonons or spin–orbit coupling", "program": "dft", "known_error": "In our tests HSE06 closed several narrow gaps, of up to 0.3 eV, and an optical one of 0.75 eV. A zero can also be false where the real crystal has a lower symmetry."}, "notes": ["The remaining notes are on the crystal's structure and ground state.", "r²SCAN puts the magnetic metals Cr, Fe and Co too low in energy beside many of their compounds, so one that has been made can seem unstable, most of all where that element is among its competing phases.", "r²SCAN can give a metal moments that are too large, or that the real one lacks, and can choose the wrong order."], "caution": "The crystal's structure or ground state is in some doubt; see the notes after the results.", "structure": {"cell": {"a": 2.692, "b": 8.535, "c": 4.657}, "sites": [["Cr", "2a", 0, 0, 0], ["Ru", "2b", 0, 0.5, 0.0025], ["Ru", "4d", 0, 0.2486, 0.6722]], "relaxed_in": "r²SCAN", "starting_structure": "a calculated one from the Alexandria database"}, "values": {"band_gap_eV": 0.0}, "ground_state": {"method": "r²SCAN", "program": "dft", "energy_above_hull_meV_per_atom": 39, "band_gap_eV": 0.0, "magnetic_order": "antiferromagnetic"}, "notes_on_the_results": {"notes": ["The remaining notes are on the crystal's structure and ground state.", "In its magnetic order, a distortion strains the crystal by up to 0.4% and shifts atoms by up to 0.04 Å, which is averaged out in the structure that is given."]}, "run_times": {"this_property": ["HSE06 single point with band energies (8 atoms, 150 k-points, bands at 13 k-points, spin-polarised): 55 s on 16 vCPUs (AMD EPYC).", "HSE06 single point (8 atoms, 150 k-points, spin-polarised): 30 s on 16 vCPUs (AMD EPYC).", "Together these used 23 vCPU-minutes."]}}